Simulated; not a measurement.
{"series": "The cleavage of D5₁₃ crystals on (1 0 -1 0)", "what_changes": "the crystal", "about": "These values are gathered from the members' own records, and the series may have further members that aren't given here. A pair of members is compared in the methods that have both. The methods disagree on it if two put it in opposite orders, each by more than any stated margin, and it's otherwise too close to tell if one is within that margin. Signs are counted likewise. A percentage is null where the mean size is within the margin. Agreement between methods doesn't show that they're right.", "quantities": [{"quantity": "the lowest relaxed work of separation, in J/m²", "methods_and_checks": ["The work of separation is the energy to part the crystal at a cut, per unit area, and so is the sum of the two new faces' energies. The rigid one moves the two sides apart with no atom relaxed, and the traction is its slope with the opening. r²SCAN relaxed a member in VASP 6.6.1 (a patched build), and any other functional is a single point on its structures, strained to its own lattice but for HSE06 and r²SCAN+rVV10. The main method missed its check against published measurements, most of them taken from abstracts or at second hand: Griffith's toughness was off by 64% (1.3 MPa√m) at the median of 12 measured planes of metallic crystals, and too low in 9, as plastic flow adds to the real one, and the order was right in 60% of the pairs whose measurements differ by over 30%. The plane of lowest toughness was one that is seen to cleave most readily in 36 of 47 crystals."], "members": [{"member": "Ni2Al3", "r2SCAN": 3.86, "PBEsol": 3.85, "RPBE": 3.21, "r2SCAN+rVV10": 4.23}, {"member": "Pd2Al3", "r2SCAN": 3.06, "PBEsol": 3.19, "RPBE": 2.39, "r2SCAN+rVV10": 3.48}], "agreement": {"margin": 0.03, "all methods": {"on_each_member's_sign": {"agree": 2, "disagree": 0}, "on_each_pair's_order": {"agree": 1, "disagree": 0}}, "PBEsol against r2SCAN": {"on_each_member's_sign": {"agree": 2, "disagree": 0}, "on_each_pair's_order": {"agree": 1, "disagree": 0}, "mean_difference": 0.06, "mean_absolute_difference_as_percent_of_the_mean_size": 2.0, "mean_absolute_difference_in_changes_between_members_as_percent_of_their_mean_size": 17.5}, "RPBE against r2SCAN": {"on_each_member's_sign": {"agree": 2, "disagree": 0}, "on_each_pair's_order": {"agree": 1, "disagree": 0}, "mean_difference": -0.66, "mean_absolute_difference_as_percent_of_the_mean_size": 19.1, "mean_absolute_difference_in_changes_between_members_as_percent_of_their_mean_size": 2.5}, "r2SCAN+rVV10 against r2SCAN": {"on_each_member's_sign": {"agree": 2, "disagree": 0}, "on_each_pair's_order": {"agree": 1, "disagree": 0}, "mean_difference": 0.395, "mean_absolute_difference_as_percent_of_the_mean_size": 11.4, "mean_absolute_difference_in_changes_between_members_as_percent_of_their_mean_size": 6.2}}}, {"quantity": "the rigid work of separation, in J/m²", "methods_and_checks": ["The work of separation is the energy to part the crystal at a cut, per unit area, and so is the sum of the two new faces' energies. The rigid one moves the two sides apart with no atom relaxed, and the traction is its slope with the opening. r²SCAN relaxed a member in VASP 6.6.1 (a patched build), and any other functional is a single point on its structures, strained to its own lattice but for HSE06 and r²SCAN+rVV10. The main method missed its check against published measurements, most of them taken from abstracts or at second hand: Griffith's toughness was off by 64% (1.3 MPa√m) at the median of 12 measured planes of metallic crystals, and too low in 9, as plastic flow adds to the real one, and the order was right in 60% of the pairs whose measurements differ by over 30%. The plane of lowest toughness was one that is seen to cleave most readily in 36 of 47 crystals."], "members": [{"member": "Ni2Al3", "r2SCAN": 4.26, "PBEsol": 4.24, "RPBE": 3.48, "r2SCAN+rVV10": 4.66}, {"member": "Pd2Al3", "r2SCAN": 3.4, "PBEsol": 3.47, "RPBE": 2.74, "r2SCAN+rVV10": 3.81}], "agreement": {"margin": 0.03, "all methods": {"on_each_member's_sign": {"agree": 2, "disagree": 0}, "on_each_pair's_order": {"agree": 1, "disagree": 0}}, "PBEsol against r2SCAN": {"on_each_member's_sign": {"agree": 2, "disagree": 0}, "on_each_pair's_order": {"agree": 1, "disagree": 0}, "mean_difference": 0.025, "mean_absolute_difference_as_percent_of_the_mean_size": 1.2, "mean_absolute_difference_in_changes_between_members_as_percent_of_their_mean_size": 10.5}, "RPBE against r2SCAN": {"on_each_member's_sign": {"agree": 2, "disagree": 0}, "on_each_pair's_order": {"agree": 1, "disagree": 0}, "mean_difference": -0.72, "mean_absolute_difference_as_percent_of_the_mean_size": 18.8, "mean_absolute_difference_in_changes_between_members_as_percent_of_their_mean_size": 14.0}, "r2SCAN+rVV10 against r2SCAN": {"on_each_member's_sign": {"agree": 2, "disagree": 0}, "on_each_pair's_order": {"agree": 1, "disagree": 0}, "mean_difference": 0.405, "mean_absolute_difference_as_percent_of_the_mean_size": 10.6, "mean_absolute_difference_in_changes_between_members_as_percent_of_their_mean_size": 1.2}}}, {"quantity": "the peak of the rigid traction, in GPa", "methods_and_checks": ["The work of separation is the energy to part the crystal at a cut, per unit area, and so is the sum of the two new faces' energies. The rigid one moves the two sides apart with no atom relaxed, and the traction is its slope with the opening. r²SCAN relaxed a member in VASP 6.6.1 (a patched build), and any other functional is a single point on its structures, strained to its own lattice but for HSE06 and r²SCAN+rVV10. The main method missed its check against published measurements, most of them taken from abstracts or at second hand: Griffith's toughness was off by 64% (1.3 MPa√m) at the median of 12 measured planes of metallic crystals, and too low in 9, as plastic flow adds to the real one, and the order was right in 60% of the pairs whose measurements differ by over 30%. The plane of lowest toughness was one that is seen to cleave most readily in 36 of 47 crystals."], "members": [{"member": "Ni2Al3", "r2SCAN": 26.2, "PBEsol": 25.1, "RPBE": 21.8, "r2SCAN+rVV10": 27.0}, {"member": "Pd2Al3", "r2SCAN": 20.5, "PBEsol": 20.4, "RPBE": 17.1, "r2SCAN+rVV10": 21.3}], "agreement": {"margin": 0.3, "all methods": {"on_each_member's_sign": {"agree": 2, "disagree": 0}, "on_each_pair's_order": {"agree": 1, "disagree": 0}}, "PBEsol against r2SCAN": {"on_each_member's_sign": {"agree": 2, "disagree": 0}, "on_each_pair's_order": {"agree": 1, "disagree": 0}, "mean_difference": -0.6, "mean_absolute_difference_as_percent_of_the_mean_size": 2.6, "mean_absolute_difference_in_changes_between_members_as_percent_of_their_mean_size": 17.5}, "RPBE against r2SCAN": {"on_each_member's_sign": {"agree": 2, "disagree": 0}, "on_each_pair's_order": {"agree": 1, "disagree": 0}, "mean_difference": -3.9, "mean_absolute_difference_as_percent_of_the_mean_size": 16.7, "mean_absolute_difference_in_changes_between_members_as_percent_of_their_mean_size": 17.5}, "r2SCAN+rVV10 against r2SCAN": {"on_each_member's_sign": {"agree": 2, "disagree": 0}, "on_each_pair's_order": {"agree": 1, "disagree": 0}, "mean_difference": 0.8, "mean_absolute_difference_as_percent_of_the_mean_size": 3.4, "mean_absolute_difference_in_changes_between_members_as_percent_of_their_mean_size": 0.0}}}, {"quantity": "Griffith's toughness at its least, in MPa√m", "methods_and_checks": ["The work of separation is the energy to part the crystal at a cut, per unit area, and so is the sum of the two new faces' energies. The rigid one moves the two sides apart with no atom relaxed, and the traction is its slope with the opening. r²SCAN relaxed a member in VASP 6.6.1 (a patched build), and any other functional is a single point on its structures, strained to its own lattice but for HSE06 and r²SCAN+rVV10. The main method missed its check against published measurements, most of them taken from abstracts or at second hand: Griffith's toughness was off by 64% (1.3 MPa√m) at the median of 12 measured planes of metallic crystals, and too low in 9, as plastic flow adds to the real one, and the order was right in 60% of the pairs whose measurements differ by over 30%. The plane of lowest toughness was one that is seen to cleave most readily in 36 of 47 crystals."], "members": [{"member": "Ni2Al3", "r2SCAN": 0.97}, {"member": "Pd2Al3", "r2SCAN": 0.78}]}]}